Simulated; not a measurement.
{"formula": "Zr6IrCu5", "space_group": "Cmmm", "property": "electric field gradients and quadrupole couplings", "method": {"name": "r²SCAN", "program": "dft", "known_error": "These runs use the DFT code's usual PAW data, as the ground state did."}, "notes": ["The gradients are for atoms at rest. Vzz is the tensor's principal value of largest size. A coupling is the size of eQVzz/h, for the isotope's tabulated quadrupole moment Q (Stone, IAEA, INDC(NDS)-0833, 2021). A site's number counts its element's sites in the structure's order.", "Spin–orbit coupling is left out, which can move the gradients at and beside Ir. In our tests it moved some heavy elements' by next to nothing, and Bi's in Bi₂Se₃ by over half.", "The gradients are those of the magnetic state, whose order, uneven filling of the orbitals or slight distortion can give a site a gradient or an asymmetry that the structure's symmetry forbids. Where it makes a site's atoms differ, the largest is given. An NQR line leaves out the hyperfine field of that order, which would split it."], "caution": "Some of these results are doubtful; see the notes after them.", "structure": {"cell": {"a": 4.594, "b": 13.779, "c": 6.591}, "sites": [["Zr", "4k", 0, 0, 0.249], ["Zr", "8n", 0, 0.334, 0.2511], ["Ir", "2b", 0.5, 0, 0], ["Cu", "2c", 0.5, 0, 0.5], ["Cu", "4i", 0, 0.1727, 0], ["Cu", "4j", 0, 0.1637, 0.5]], "relaxed_in": "r²SCAN", "starting_structure": "a calculated one from the Alexandria database"}, "values": {"sites": {"Zr1": {"Vzz_1e21_V_per_m2": 3.2, "asymmetry": 0.62, "isotope": "91Zr", "quadrupole_coupling_size_MHz": 13.6, "highest_NQR_line_MHz": 3.83}, "Zr2": {"Vzz_1e21_V_per_m2": 1.46, "asymmetry": 0.8, "isotope": "91Zr", "quadrupole_coupling_size_MHz": 6.21, "highest_NQR_line_MHz": 1.7}, "Ir": {"Vzz_1e21_V_per_m2": 1.94, "asymmetry": 0.0, "Vzz_axis": "along b", "isotope": "191Ir", "quadrupole_coupling_size_MHz": 38.4, "highest_NQR_line_MHz": 19.2}, "Cu1": {"Vzz_1e21_V_per_m2": 2.38, "asymmetry": 0.23, "isotope": "63Cu", "quadrupole_coupling_size_MHz": 12.7, "highest_NQR_line_MHz": 6.39}, "Cu2": {"Vzz_1e21_V_per_m2": -0.95, "asymmetry": 0.52, "isotope": "63Cu", "quadrupole_coupling_size_MHz": 5.04, "highest_NQR_line_MHz": 2.63}, "Cu3": {"Vzz_1e21_V_per_m2": -0.25, "asymmetry": 0.64, "isotope": "63Cu", "quadrupole_coupling_size_MHz": 1.35, "highest_NQR_line_MHz": 0.72}}}, "ground_state": {"method": "r²SCAN", "program": "dft", "energy_above_hull_meV_per_atom": 54, "magnetic_order": "ferrimagnetic", "kind_of_order_is_decided_in_this_method": false}, "notes_on_the_results": {"notes": ["At Ir, a coarser mesh of k-points changes the gradient by 14%.", "By Löwdin's projections in the DFT code, Ir's d orbitals hold 7.97 electrons, and dxy + dx²−y² − (dxz + dyz)/2 − dz² is 0.00, with z along the axis of Vzz. These counts move charge from anions to cations, so they compare only between sites with like neighbours, and to about 0.03 electron. A positive imbalance makes Vzz more positive, but uneven p orbitals, which aren't counted, often outweigh it.", "The gradient at Ir is less sure than the known error says.", "At Zr1, Zr2, Cu1, Cu2 and Cu3, a coarser mesh of k-points may change the gradient by up to a quarter, or by 0.04 × 10²¹ V/m² where it is small.", "Where the asymmetry is near 1, Vzz's sign and axis say little.", "The remaining notes are on the crystal's structure and ground state.", "The magnetic order is undecided, since the lowest states are too close to rank with confidence. DFT often gives a metal weak moments that the real one lacks, so this one's may not be real."]}, "run_times": {"this_property": ["r²SCAN single point with electric field gradients (12 atoms, 900 k-points, spin-polarised): 2.5 min on 16 vCPUs (Intel Xeon).", "r²SCAN single point with electric field gradients on a coarser k-mesh as a check (12 atoms, 432 k-points, spin-polarised): 2.9 min on 4 vCPUs (Intel Xeon).", "r²SCAN single point (12 atoms, 432 k-points, spin-polarised): 61 s on 16 vCPUs (AMD EPYC).", "Together these used 68 vCPU-minutes."]}}